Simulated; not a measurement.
{"formula": "Ag2ScGaSe4", "space_group": "I-4", "property": "orbital make-up of the electronic states", "method": {"name": "r²SCAN+rVV10, with Löwdin's projections of the states", "program": "our DFT code", "known_error": "In our tests on 61 crystals, our DFT code and VASP agreed within 0.05 eV on a centre and 1 point on a share nine times in ten, but another choice of orbitals often changes a share by 10 to 60% of itself, and typically moves a centre by 0.1 eV, or by 0.3 for an early metal's d and 0.7 for a metal's p."}, "notes": ["Our DFT code projects the states on free atoms' orbitals, made orthogonal by Löwdin's method, and our own script averages over energy, so counts and shares are approximate.", "A shell's centre is the mean energy of the middle 80% of its filled states, over all its element's atoms, and its marks are the means around their 10% and 90% points. Its count includes its share of the bonds, so a formally empty shell has one too.", "Energies are from the valence-band top, and states are counted down to −12 eV, or −17 for Sc 3d, Ga 4s, Ga 4p and Se 4p. A shell may have gaps between its marks, so its centre is a mean and needn't be a level. Weight in a distant band can pull a mark far out, and the centre too.", "The shares of the highest filled and the lowest empty state are means over any states that are degenerate with them. Those within 0.3 eV can differ, since a flatter band nearby can outweigh that state.", "The rest of the states lies in shells that aren't named, such as most elements' outer s, or in no orbital, as between the atoms. Most metals' empty p shells aren't projected on, so their neighbours' counts and shares take in part of that weight.", "The d shell of Sc is wide enough to take in part of the neighbours' states, so its weight in the filled states can be too high.", "These states are calculated without spin–orbit coupling, which would split Se 4p.", "The remaining notes are on the crystal's structure and ground state.", "r²SCAN+rVV10 puts Cu's and Ag's filled d levels too high, so such a compound's gap is typically 0.6 to 1.1 eV too narrow, and can close."], "structure": {"cell": {"a": 5.967, "c": 11.615}, "sites": [["Ag", "2a", 0, 0, 0], ["Ag", "2c", 0, 0.5, 0.25], ["Sc", "2b", 0, 0, 0.5], ["Ga", "2d", 0, 0.5, 0.75], ["Se", "8g", 0.2278, 0.263, 0.63]], "relaxed_in": "r²SCAN+rVV10", "starting_structure": "a calculated one from the Alexandria database"}, "values": {"filled_shells": {"Ag 4d": {"electrons_per_atom": 9.8, "centre_eV": -2.89, "lower_mark_eV": -3.9, "upper_mark_eV": -1.0}, "Sc 3d": {"electrons_per_atom": 1.6, "centre_eV": -1.88, "lower_mark_eV": null, "upper_mark_eV": -0.3}, "Ga 4s": {"electrons_per_atom": 1.0, "centre_eV": -7.38, "lower_mark_eV": -13.1, "upper_mark_eV": -4.7}, "Ga 4p": {"electrons_per_atom": 1.7, "centre_eV": null, "lower_mark_eV": null, "upper_mark_eV": -1.7}, "Se 4p": {"electrons_per_atom": 4.7, "centre_eV": -2.35, "lower_mark_eV": -4.5, "upper_mark_eV": -0.4}}, "shares_within_0.3_eV_of_the_valence_band_top_percent": {"Se 4p": 63, "Ag 4d": 25, "Sc 3d": 8, "Ga 4p": 1, "the rest": 3}, "shares_within_0.3_eV_of_the_conduction_band_bottom_percent": {"Sc 3d": 61, "Ga 4s": 14, "Se 4p": 10, "Ag 4d": 1, "Ga 4p": 1, "the rest": 13}, "shares_of_the_highest_filled_state_percent": {"Se 4p": 64, "Ag 4d": 26, "Sc 3d": 6, "Ga 4p": 1, "the rest": 3}, "shares_of_the_lowest_empty_state_percent": {"Sc 3d": 68, "Ga 4s": 15, "Se 4p": 8, "Ag 4d": 2, "the rest": 8}}, "ground_state": {"method": "r²SCAN+rVV10", "program": "our DFT code", "energy_above_hull_meV_per_atom": 101, "magnetic_order": "none"}, "notes_on_the_results": {"notes": ["Part of Ga 4p lies far down, among the s bands, which pull its lower mark down to −12.4 eV, and can pull its centre too, which comes out at −5.71 eV, so neither is given as a value.", "Part of Sc 3d lies far down, among the s bands, which pull its lower mark down to −7.4 eV, so that isn't given as a value."]}, "run_times": {"this_property": ["Our DFT code, r²SCAN+rVV10 single point with density of states (8 atoms, 5×5×5 k-mesh, 11×11×11 k-mesh for the density of states): 32 s on 16 vCPUs (AMD EPYC)."]}}